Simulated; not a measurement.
{"formula": "Cu3TiO4", "space_group": "Pnnm", "property": "orbital make-up of the electronic states", "method": {"name": "r²SCAN+U (U = 3 eV on Cu and 1.4 eV on Ti), with Löwdin's projections of the states", "program": "our DFT code", "known_error": "In our tests on eleven compounds of Cr to Ni, VASP's U, which acts on other orbitals than our DFT code's, gave the d states 1 to 9 points more of the valence edge, in one made the lowest empty state another band's, and moved the d states' centre up by up to 0.4 eV and the anion's p down by up to 0.6 in the five where those were compared, while another choice of orbitals often changes a share by 10 to 60% of itself."}, "notes": ["Our DFT code projects the states on free atoms' orbitals, made orthogonal by Löwdin's method, and our own script averages over energy, so counts and shares are approximate.", "A shell's centre is the mean energy of the middle 80% of its filled states, over all its element's atoms, and its marks are the means around their 10% and 90% points. Its count includes its share of the bonds, so a formally empty shell has one too.", "What a shell has below the lowest energy that is counted, as in the 2s bands of N, O and F, is left out, so its count can be short.", "Energies are from the valence-band top, and states are counted down to −12 eV. A shell may have gaps between its marks, so its centre is a mean and needn't be a level. Weight in a distant band can pull a mark far out, and the centre too.", "The U lowers the filled states of the shell that it acts on and raises the empty ones, so these figures depend on its size.", "The shares of the highest filled and the lowest empty state are means over any states that are degenerate with them. Those within 0.3 eV can differ, since a flatter band nearby can outweigh that state.", "The rest of the states lies in shells that aren't named, such as most elements' outer s, or in no orbital, as between the atoms. Most metals' empty p shells aren't projected on, so their neighbours' counts and shares take in part of that weight.", "The remaining notes are on the crystal's structure and ground state.", "In our tests on ten oxides and oxychlorides of divalent Cu, the gap in r²SCAN with a U missed measured ones by 0.4 eV on average, and was from 1.0 too narrow to 0.4 too wide.", "r²SCAN+U can choose the wrong magnetic order, or give one to a crystal that really has none."], "caution": "The crystal's structure or ground state is in some doubt; see the notes after the results.", "values": {"filled_shells": {"Cu 3d": {"electrons_per_atom": 9.5, "centre_eV": -2.63, "lower_mark_eV": -5.2, "upper_mark_eV": -1.0}, "Ti 3d": {"electrons_per_atom": 1.9, "centre_eV": -4.47, "lower_mark_eV": -6.3, "upper_mark_eV": -1.3}, "O 2p": {"electrons_per_atom": 5.1, "centre_eV": -3.99, "lower_mark_eV": -6.2, "upper_mark_eV": -1.1}}, "shares_within_0.3_eV_of_the_valence_band_top_percent": {"Cu 3d": 63, "O 2p": 23, "Ti 3d": 3, "the rest": 11}, "shares_within_0.3_eV_of_the_conduction_band_bottom_percent": {"Cu 3d": 53, "Ti 3d": 21, "O 2p": 19, "the rest": 7}, "shares_of_the_highest_filled_state_percent": {"Cu 3d": 67, "O 2p": 19, "Ti 3d": 2, "the rest": 12}, "shares_of_the_lowest_empty_state_percent": {"Cu 3d": 52, "Ti 3d": 30, "O 2p": 13, "the rest": 5}}, "structure": {"cell": {"a": 5.652, "b": 11.27, "c": 2.945}, "sites": [["Cu", "2a", 0, 0, 0], ["Cu", "4g", 0.3596, 0.2631, 0], ["Ti", "2c", 0, 0.5, 0], ["O", "4g", 0.3219, 0.4257, 0], ["O", "4g", 0.399, 0.1014, 0]], "relaxed_in": "r²SCAN+U (U = 3 eV on Cu and 1.4 eV on Ti)", "starting_structure": "a calculated one from the Materials Project"}, "ground_state": {"method": "r²SCAN+U", "program": "our DFT code", "energy_above_hull_meV_per_atom": 20, "magnetic_order": "antiferromagnetic"}, "notes_on_the_results": {"notes": ["The remaining notes are on the crystal's structure and ground state.", "The crystal's relaxation began in space group P2_1/c with 16 atoms in the primitive cell, and ended within 0.03 Å of the higher symmetry of space group Pnnm.", "The electrons with a U may settle in several states, and this is the lowest that a search found in this cell."]}, "run_times": {"this_property": ["Our DFT code, r²SCAN+U single point with density of states (32 atoms, 81 k-points, 475-point k-mesh for the density of states, spin-polarised): 8.1 min on 16 vCPUs (AMD EPYC)."]}}